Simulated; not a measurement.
{"formula": "MnFe3(PO4)4", "space_group": "Pmn2_1", "property": "relaxed structure and formation energy", "method": {"name": "r²SCAN+U (U = 1.7 eV on Mn and 2.5 eV on Fe)", "program": "dft", "known_error": "On oxides and halides with a U in our tests, it missed measured formation enthalpies by 0.03 eV per atom and volumes by 1% on average. Its competing phases and elements may have used any of our builds. Put on one zero, their energies agreed within 0.13 meV per atom in nine of ten, but about one magnetic run in fifty ended in another state."}, "notes": ["A learned potential took the relaxation's first steps, and DFT finished it. No distortion of lower symmetry was looked for, except any that an order of spins or orbitals brings, so the crystal may be unstable against one.", "The hull is built from a list of measured and predicted phases of these elements, in the same method. Most of those were relaxed by a learned potential and then loosely by DFT, which in a few left the potential's cell as it was.", "The energies of the metals with a U, and of O₂, F₂ and Cl₂, each have a shift that is fitted to measured formation enthalpies.", "A label such as Fe1 counts that element's sites, in the structure's order.", "The formation energy is relative to Mn's fitted energy, Fe's fitted energy, black P (measured enthalpies usually start from red P or else from white P, which lies higher) and O₂'s fitted energy.", "The relaxed crystal is itself among the listed phases, one from the Materials Project.", "In our tests on oxides, the gap in r²SCAN with a U missed measured ones by 0.5 eV on average, and was about as often too wide as too narrow.", "r²SCAN+U can choose the wrong magnetic order, or give one to a crystal that really has none."], "caution": "Some of these results are doubtful; see the notes after them.", "values": {"formation_energy_eV_per_atom": -2.226, "energy_above_hull_meV_per_atom": 7, "band_gap_eV": 1.79, "density_g_per_cm3": 3.64, "volume_Å3_per_atom": 11.44, "magnetic_order": "ferrimagnetic", "kind_of_order_is_decided_in_this_method": true, "net_moment_μB_per_formula_unit": 1.0, "dimensions_of_bonding": 3, "is_polar": true, "nearest_neighbours_Å": {"P–O": 1.51, "Mn–O": 1.86, "Fe–O": 1.92}, "neighbours": {"Mn": "6 O (4 at 1.86 to 2.01 and 2 at 2.28 Å) [MnO₆ octahedron, uneven bonds, angles 64 to 121°]", "Fe1 and Fe2": "6 O at 1.92 to 2.16 Å [FeO₆ octahedron, uneven bonds, angles 67 to 116°]", "P1, P2 and P3": "4 O at 1.51 to 1.57 Å", "O1, O3, O9 and O10": "1 P at 1.51 to 1.52 Å and 1 Fe at 1.92 to 1.93 Å (P–O–Fe 135 to 142°)", "O2 and O4": "1 P at 1.53 to 1.54 Å and 1 Mn at 1.86 to 1.89 Å (P–O–Mn 132 to 133°)", "O5 and O7": "1 P at 1.56 to 1.57 Å and 2 Fe at 2.04 to 2.16 Å", "O6": "1 P at 1.55 Å, 1 Fe at 2.01 Å (P–O–Fe 125°) and 1 Mn at 2.28 Å", "O8": "1 P at 1.57 Å, 1 Mn at 2.01 Å and 1 Fe at 2.13 Å"}, "shortest_distances_of_other_pairs_Å": {"Mn–Fe": 3.75, "Fe–Fe": 3.81}, "lowest_mixture_of_other_formulas": [{"formula": "FePO4", "space_group": "P-1", "share_of_atoms": 0.75, "formation_energy_eV_per_atom": -2.197, "structure_is_from": "the Materials Project"}, {"formula": "MnPO4", "space_group": "P2_1/c", "share_of_atoms": 0.25, "formation_energy_eV_per_atom": -2.34, "structure_is_by_analogy": true}], "energy_above_that_mixture_meV_per_atom": 7}, "structure": {"cell": {"a": 11.678, "b": 4.801, "c": 9.797}, "sites": [["Mn", "2a", 0, 0.1765, -0.0011], ["Fe", "2a", 0, 0.7969, 0.4901], ["Fe", "4b", 0.2493, 0.6993, 0.9406], ["P", "2a", 0, 0.347, 0.3084], ["P", "2a", 0, 0.65, 0.8149], ["P", "4b", 0.2477, 0.8521, 0.6224], ["O", "2a", 0, 0.036, 0.332], ["O", "2a", 0, 0.4074, 0.1554], ["O", "2a", 0, 0.6013, 0.6619], ["O", "2a", 0, 0.966, 0.8399], ["O", "4b", 0.1019, 0.4959, 0.3821], ["O", "4b", 0.1033, 0.5067, 0.886], ["O", "4b", 0.1463, 0.9993, 0.5465], ["O", "4b", 0.1499, -0.0014, 0.049], ["O", "4b", 0.248, 0.5416, 0.5973], ["O", "4b", 0.2483, 0.9148, 0.7737]], "relaxed_in": "r²SCAN+U (U = 1.7 eV on Mn and 2.5 eV on Fe)", "before_relaxation": {"source": "a calculated one from the Alexandria database", "space_group": "Pmn2_1", "cell": {"a": 11.881, "b": 4.884, "c": 9.94}, "sites": [["Mn", "2a", 0, 0.1775, 0], ["Fe", "2a", 0, 0.7919, 0.4903], ["Fe", "4b", 0.249, 0.7042, 0.9388], ["P", "2a", 0, 0.3404, 0.311], ["P", "2a", 0, 0.6572, 0.8155], ["P", "4b", 0.2475, 0.8452, 0.619], ["O", "2a", 0, 0.032, 0.3348], ["O", "2a", 0, 0.4011, 0.159], ["O", "2a", 0, 0.6083, 0.6633], ["O", "2a", 0, 0.9712, 0.8387], ["O", "4b", 0.101, 0.4893, 0.3835], ["O", "4b", 0.1025, 0.5159, 0.886], ["O", "4b", 0.147, 0.9929, 0.545], ["O", "4b", 0.1517, 0.0034, 0.0457], ["O", "4b", 0.2483, 0.5378, 0.5929], ["O", "4b", 0.2496, 0.905, 0.7696]]}}, "notes_on_the_results": {"notes": ["Through its 6 O, Mn shares an edge with 1 P, and corners with 4 Fe and 4 P. Through its 6 O, Fe1 shares an edge with 1 P, and corners with 4 Fe (Fe–O–Fe 130 to 131°) and 4 P. Through its 6 O, Fe2 shares an edge with 1 P, and corners with 2 Mn, 2 Fe (Fe–O–Fe 130 to 131°) and 4 P. Through their 4 O, P1 and P3 each share an edge with 1 Fe, and corners with 1 Mn and 3 Fe. Through its 4 O, P2 shares an edge with 1 Mn, and corners with 1 Mn and 3 Fe.", "The FePO₄ in the mixture lies 17 meV per atom below a measured form, which is in space group P3_121 (COD 1518115).", "Another structure of this formula, one from the Materials Project in space group Pm, is level with the crystal, and has nearly the same volume.", "Occupations of the d shells' natural orbitals, out of 1 for each spin, with U = 2.5 eV on Fe and 1.7 eV on Mn: Mn, majority 0.99 × 4, 0.42 and minority 0.23, 0.12, 0.09, 0.06 × 2; Fe1, majority 1.00 × 2, 0.99 × 3 and minority 0.23, 0.20, 0.10 × 2, 0.09; Fe2, majority 1.00 × 2, 0.99 × 3 and minority 0.24, 0.20, 0.10, 0.09 × 2.", "The electrons with a U may settle in several states, and this is the lowest that a search found in this cell.", "Whether the band gap is direct is left open, since the calculated cell is nearly 2 copies of a smaller one, whose bands it folds together."]}, "run_times": {"relaxation_and_ground_state": ["The learned potential PET-OMat, first guess at the structure, which DFT may not use (48 atoms): 21 s on 4 vCPUs (AMD EPYC).", "r²SCAN+U single point, 60 runs (spin-polarised): from 11 s (48 atoms, 16 k-points, light settings) to 85 s (96 atoms, 8 k-points, light settings) on 16 vCPUs, summing to 25 min.", "r²SCAN+U single point, 2 runs (48 atoms, 8 k-points, spin-polarised, light settings): 19 to 26 s each on 4 vCPUs.", "r²SCAN+U search for the lowest filling of the orbitals, 2 runs (48 atoms, 6 k-points, spin-polarised, light settings): 50 s to 6.9 min each on 4 vCPUs (Intel Xeon).", "r²SCAN+U relaxation, 3 runs (48 atoms, 16 k-points, spin-polarised): from 29 s (7 steps) to 51 s (6 steps) on 16 vCPUs, summing to 1.9 min.", "r²SCAN+U single point with band energies, 2 runs (48 atoms, 72 k-points, spin-polarised): 40 s (bands at 15 k-points) and 2.4 min (bands at 60 k-points) on 16 vCPUs.", "Together these used 8.6 vCPU-hours."]}}